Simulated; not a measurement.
{"material": "amorphous Bi₄₀Al₃₄Hf₂₆ oxide", "family": "optical oxide films and glasses", "design": {"base": "Hf", "second": "Bi", "second_percent": 40, "third": "Al", "third_percent": 34, "fourth": null, "fourth_percent": 0}, "nominal_atomic_percent": {"Al": 12.93, "Bi": 15.21, "Hf": 9.89, "O": 61.98}, "method": "One cell of this glass, which learned potentials quenched from the melt and DFT then relaxed. One cell's values scatter about the glass's. Springs kept the hot anions from pairing. So fast a quench leaves more disorder than a real glass has, and the composition may really crystallise or unmix. VASP then calculated the cells in r²SCAN+rVV10 at one k-point, without spin. A cell counts as relaxed if no force is over 0.15 eV/Å. A learned potential proposes how the ions follow a strain or a field, and directions in which it slides are pinned. That can leave one cell's modulus a fifth too high. The moduli are Voigt's averages, an upper bound. Neighbours are counted within 1.32 times the cation's usual distance to its three nearest anions, and their means are over the cations. The mean bond length averages each kind of bond's median. The formation energy is from the elements' crystals and molecules, whose runs had their own cutoff and k-meshes, with no correction. The electrons' responses are plain r²SCAN's. The spectrum is of independent electrons on a finer mesh, with the empty bands raised by HSE06's shift. Tauc's line is fitted where α is 30,000 to 200,000 per cm, and no gap is given where it ends well below the cells' lowest transitions. The index is at 633 nm, from ε∞ in a finite field, with that spectrum's dispersion.", "check_against_measurements": {"summary": "Against measurements on dense films and bulk glasses of oxides and oxynitrides, this method's mean error, and its root-mean-square error in a change, were: density 1% low and 5% (45 cases); Young's modulus 18% low and 21% (29 cases); index 1% high and 3% (34 cases); dielectric constant κ 3% low and 37% (76 cases); Tauc gap 13% low and 23% (31 cases, and 1 with no value). Over amorphous materials of all sorts, they were 1% high and 2% for 50 bond lengths, and 1% high and 13% for 53 coordination numbers. No formation energy or thermal conductivity was compared.", "properties": {"density": {"bar": "met", "least_change_taken_as_resolved": "12%"}, "Young's modulus": {"bar": "missed, with an error in a change of 21% (23% among films), against a bar of 11% and 64% for predicting no change", "least_change_taken_as_resolved": "26%"}, "refractive index": {"bar": "missed, with an error in a change of 4.1% among films, against a bar of 3.5% and 19% for predicting no change", "least_change_taken_as_resolved": "7%"}, "dielectric constant κ": {"bar": "missed, with an error in a change of 37% (45% among films), against a bar of 15% and 90% for predicting no change", "least_change_taken_as_resolved": "57%"}, "Tauc gap": {"bar": "missed, with an error in a change of 23%, against a bar of 9% and 39% for predicting no change", "least_change_taken_as_resolved": "26%"}, "mean bond length": {"bar": "missed, with an error in a change of 2.7% among films, against a bar of 2% and 22% for predicting no change", "least_change_taken_as_resolved": "4%"}, "mean coordination number": {"bar": "missed, with an error in a change of 13% (15% among films), against a bar of 10% and 69% for predicting no change", "least_change_taken_as_resolved": "17%"}}}, "atoms_in_the_cell": {"Al": 13, "Bi": 15, "Hf": 9, "O": 60}, "density_g_per_cm3": 6.882, "youngs_modulus_gpa": 64.159, "mean_coordination": 4.838, "mean_bond_length_angstrom": 2.051, "formation_energy_ev_per_atom": -2.581, "bulk_modulus_gpa": 59.882, "shear_modulus_gpa": 24.276, "failures": [], "structure_from_the_learned_potential": {"cubic_cell_side_angstrom": 11.397, "positions_angstrom": {"Al": [[0.49, 5.203, 3.699], [6.497, 3.095, 4.327], [10.549, 6.281, 1.269], [3.854, 7.135, 1.801], [4.443, 10.873, 9.801], [1.327, 9.429, 9.513], [8.823, 2.31, 7.503], [9.188, 4.578, 5.167], [11.181, 0.779, 3.839], [8.944, 6.21, 10.196], [6.727, 0.21, 8.272], [1.965, 5.065, 0.835], [6.516, 7.969, 11.283]], "Bi": [[1.938, 2.564, 6.063], [5.551, 1.717, 1.148], [5.657, 5.917, 6.251], [5.363, 3.096, 8.614], [7.017, 5.765, 1.974], [1.768, 1.898, 0.013], [11.045, 9.977, 1.232], [3.633, 10.143, 6.909], [9.495, 8.03, 3.947], [6.384, 9.455, 2.713], [11.39, 10.674, 6.548], [2.221, 7.39, 5.01], [8.003, 8.914, 7.959], [2.028, 6.175, 8.495], [3.053, 0.098, 3.935]], "Hf": [[8.228, 0.073, 5.244], [10.415, 0.538, 9.955], [9.397, 3.362, 2.314], [3.706, 4.099, 3.452], [10.576, 6.894, 7.272], [10.959, 3.994, 9.942], [3.177, 10.093, 0.831], [8.201, 2.941, 10.764], [7.665, 10.637, 11.066]], "O": [[8.848, 4.542, 9.722], [10.088, 3.322, 0.369], [1.692, 9.315, 5.857], [1.219, 0.127, 3.001], [8.346, 10.841, 8.924], [2.99, 9.825, 8.908], [1.11, 6.503, 6.593], [4.639, 9.579, 11.097], [8.916, 3.722, 6.596], [10.309, 7.918, 1.852], [9.38, 0.858, 6.692], [3.744, 6.564, 6.72], [1.408, 4.309, 10.758], [0.133, 0.539, 0.236], [1.415, 9.483, 11.322], [7.098, 1.954, 8.012], [6.767, 0.021, 1.491], [0.527, 5.31, 1.907], [1.967, 4.59, 4.435], [7.455, 9.05, 0.977], [7.043, 10.712, 6.678], [11.394, 5.221, 8.388], [9.627, 2.318, 9.092], [10.533, 6.046, 10.954], [10.025, 1.611, 2.882], [7.581, 6.547, 11.247], [0.361, 1.635, 5.253], [9.183, 7.16, 8.743], [5.918, 4.992, 8.079], [5.398, 2.944, 2.941], [4.171, 6.026, 3.162], [7.066, 1.525, 4.746], [3.347, 8.781, 2.298], [7.459, 7.397, 3.276], [0.312, 6.907, 4.115], [8.645, 1.018, 11.032], [3.86, 0.276, 1.977], [10.503, 4.2, 4.035], [0.868, 7.885, 8.806], [6.907, 8.9, 9.856], [10.113, 8.825, 6.789], [2.497, 0.475, 6.524], [6.127, 0.222, 10.105], [9.181, 5.464, 2.011], [2.768, 6.549, 0.61], [0.553, 2.106, 9.679], [5.253, 4.088, 5.217], [9.726, 10.108, 11.029], [7.647, 3.032, 1.335], [0.166, 10.623, 8.944], [2.933, 3.845, 1.681], [8.008, 9.93, 3.911], [3.251, 0.415, 10.756], [5.466, 7.324, 1.125], [4.91, 11.388, 8.125], [3.105, 2.182, 4.344], [10.288, 10.825, 4.593], [6.218, 3.234, 10.461], [7.908, 4.106, 3.968], [9.432, 6.264, 5.728]]}}, "structure_relaxed_by_dft": {"cubic_cell_side_angstrom": 11.345, "positions_angstrom": {"Al": [[0.487, 5.16, 3.68], [6.458, 3.085, 4.317], [10.512, 6.258, 1.252], [3.82, 7.116, 1.805], [4.423, 10.823, 9.782], [1.313, 9.371, 9.51], [8.779, 2.297, 7.461], [9.134, 4.567, 5.123], [11.145, 0.787, 3.814], [8.898, 6.182, 10.138], [6.697, 0.206, 8.254], [1.96, 5.046, 0.81], [6.479, 7.904, 11.23]], "Bi": [[1.948, 2.586, 6.051], [5.519, 1.687, 1.127], [5.671, 5.936, 6.193], [5.308, 3.105, 8.533], [6.973, 5.7, 1.975], [1.754, 1.925, 0.02], [10.973, 9.963, 1.28], [3.642, 10.044, 6.904], [9.459, 7.992, 3.947], [6.331, 9.363, 2.708], [0.009, 10.663, 6.528], [2.238, 7.371, 4.947], [7.953, 8.861, 7.886], [2.048, 6.129, 8.45], [3.065, 0.06, 3.983]], "Hf": [[8.208, 0.067, 5.208], [10.362, 0.532, 9.909], [9.356, 3.341, 2.272], [3.693, 4.063, 3.436], [10.559, 6.879, 7.242], [10.901, 3.966, 9.868], [3.144, 10.081, 0.866], [8.133, 2.932, 10.682], [7.63, 10.566, 11.032]], "O": [[8.803, 4.521, 9.642], [10.042, 3.298, 0.345], [1.71, 9.312, 5.79], [1.238, 0.131, 2.98], [8.305, 10.774, 8.884], [2.984, 9.754, 8.91], [1.127, 6.503, 6.547], [4.613, 9.542, 11.098], [8.824, 3.695, 6.533], [10.278, 7.895, 1.823], [9.35, 0.833, 6.68], [3.767, 6.643, 6.702], [1.422, 4.294, 10.67], [0.1, 0.571, 0.257], [1.384, 9.455, 11.314], [7.07, 1.949, 8.0], [6.757, 11.335, 1.508], [0.529, 5.258, 1.886], [1.945, 4.524, 4.442], [7.444, 8.963, 0.975], [7.003, 10.664, 6.647], [0.008, 5.179, 8.309], [9.584, 2.315, 9.04], [10.487, 5.999, 10.889], [9.975, 1.584, 2.848], [7.524, 6.477, 11.179], [0.352, 1.635, 5.246], [9.162, 7.145, 8.707], [5.924, 5.012, 8.036], [5.377, 2.946, 2.921], [4.12, 6.014, 3.177], [7.036, 1.515, 4.715], [3.309, 8.749, 2.324], [7.398, 7.335, 3.31], [0.308, 6.867, 4.065], [8.586, 1.016, 10.963], [3.879, 0.28, 2.002], [10.445, 4.158, 4.006], [0.856, 7.833, 8.787], [6.834, 8.854, 9.801], [10.057, 8.808, 6.734], [2.548, 0.475, 6.449], [6.098, 0.234, 10.086], [9.151, 5.444, 2.006], [2.753, 6.536, 0.591], [0.569, 2.088, 9.585], [5.21, 4.067, 5.217], [9.675, 10.059, 10.981], [7.593, 3.041, 1.311], [0.166, 10.557, 8.916], [2.933, 3.829, 1.65], [7.961, 9.845, 3.94], [3.235, 0.422, 10.731], [5.435, 7.294, 1.148], [4.884, 11.344, 8.107], [3.13, 2.171, 4.334], [10.253, 10.777, 4.557], [6.136, 3.24, 10.408], [7.843, 4.121, 3.933], [9.399, 6.239, 5.7]]}}, "run_times": ["melt and quench on the learned potential PET-MAD-S 1.6 (with VASP's single points, to correct its pressure), 6 runs (97 to 100 atoms): 6,428 to 10,400 s each on 4 vCPUs (AMD EPYC).", "r²SCAN+rVV10 relaxation in VASP, 6 runs (97 to 100 atoms): 518 to 727 s each on 16 vCPUs (AMD EPYC, Intel Xeon).", "r²SCAN response to a field in VASP, 3 runs (100 atoms): 968 to 1,890 s each on 16 vCPUs (AMD EPYC, Intel Xeon).", "r²SCAN response to a field in VASP (again, by damped steps, as the Born charges had missed their sum rule), 2 runs (100 atoms): 2,168 to 2,587 s each on 16 vCPUs (AMD EPYC).", "r²SCAN+rVV10 force constants in VASP, 2 runs (100 atoms): 407 to 529 s each on 16 vCPUs (AMD EPYC, Intel Xeon).", "r²SCAN+rVV10 elastic constants in VASP, 6 runs (97 to 100 atoms): 642 to 1,157 s each on 16 vCPUs (AMD EPYC, Intel Xeon).", "HSE06 levels in VASP, 4 runs (100 atoms): 159 to 246 s each on 16 vCPUs (AMD EPYC, Intel Xeon).", "r²SCAN optical spectrum in VASP, 4 runs (100 atoms): 558 to 789 s each on 16 vCPUs (AMD EPYC).", "r²SCAN response to a field in VASP, with no result: 3,488 s on 16 vCPUs (Intel Xeon).", "r²SCAN response to a field in VASP (again, by damped steps, as the Born charges had missed their sum rule), with no result: 3,856 s on 16 vCPUs (AMD EPYC)."]}